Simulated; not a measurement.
{"formula": "CaAgSb", "space_group": "Pnma", "property": "Seebeck coefficient against doping and temperature", "of": {"carriers": "holes"}, "method": {"name": "Boltzmann equation at a constant relaxation time, on r²SCAN's bands with spin–orbit coupling", "program": "The DFT code and BoltzTraP2 26.3.1", "known_error": "In our tests on six undoped semimetals at 300 K, it had the wrong sign in four, and missed the measured coefficients by 9 to 177 μV/K. In later tests with the DFT code on ScAs and WSi₂, whose bands overlap by over 1 eV, it had the right signs, and missed their small coefficients by up to 7 μV/K. In our tests on 18 doped crystals with gaps under 1 eV in r²SCAN, it missed 76 measured coefficients by 24 μV/K in the median, and nine in ten by under 100. Our checks add no k-points between the lines that a note describes, so a value can occasionally be off by several times what they show, above all where many bands cross near an edge, as in a supercell."}, "notes": ["The undoped values hang on the gap, and the coefficient above all on the assumption that electrons and holes have the same relaxation time.", "Each mass is that of one parabolic band with as many holes and the same conductivity or Seebeck coefficient. Those are of the holes alone, and count the undoped crystal's own among them.", "The values without an axis are for grains of all orientations side by side.", "While one sign of carrier conducts, the coefficient depends on how the relaxation time changes with energy, and not on its length. The second set of values has scattering in proportion to the density of states, which in doped crystals missed measurements by more, nearly always falling short, and sometimes had the wrong sign.", "Doping only moves the Fermi level in the static crystal's bands, which is crude at 10²¹ per cm³. Phonon drag and polarons are left out, and whether the crystal can be so doped or so heated isn't calculated.", "The remaining notes are on the crystal's structure and ground state.", "A real form can lie above another if it is made at high pressure or temperature. DFT can also misrank two forms, as r²SCAN puts rutile above anatase, and hcp Co above bcc."], "caution": "Some of these results are doubtful; see the notes after them.", "values": {"net_doping_per_cm3": [1e+18, 1e+19, 1e+20, 1e+21], "seebeck_coefficient_microvolt_per_K": {"300 K": [166, 114, 35, null], "600 K": [46, 114, 73, null], "900 K": [14, 51, 106, null]}, "seebeck_coefficient_with_scattering_by_density_of_states_microvolt_per_K": {"300 K": [186, 66, 4, null], "600 K": [130, 104, 12, null], "900 K": [100, 93, 29, null]}, "seebeck_coefficient_by_axis_microvolt_per_K": {"a": {"300 K": [null, 111, 42, null], "600 K": [null, null, 94, null], "900 K": [null, null, 136, null]}, "b": {"300 K": [204, 113, 32, null], "600 K": [null, 139, 65, null], "900 K": [null, 99, 97, null]}, "c": {"300 K": [null, 117, 39, null], "600 K": [null, null, 81, null], "900 K": [-87, -37, 110, null]}}, "conductivity_over_relaxation_time_1e18_per_ohm_m_s": {"300 K": [0.28, 1.5, 9.4, null], "600 K": [1.4, 1.9, 9.1, null], "900 K": [3.2, 3.4, 8.6, null]}, "conductivity_over_relaxation_time_by_axis_1e18_per_ohm_m_s": {"a": {"300 K": [0.11, 0.56, 3.7, null], "600 K": [0.53, 0.7, 3.8, null], "900 K": [1.3, 1.4, 3.9, null]}, "b": {"300 K": [0.51, 2.9, 17, null], "600 K": [2.3, 3.4, 16, null], "900 K": [5.0, 5.6, 15, null]}, "c": {"300 K": [null, 1.1, 7.4, null], "600 K": [1.3, 1.5, 7.2, null], "900 K": [3.2, 3.2, 7.0, null]}}, "undoped_seebeck_coefficient_microvolt_per_K": {"300 K": 88, "600 K": 34, "900 K": 9}, "undoped_seebeck_coefficient_with_scattering_by_density_of_states_microvolt_per_K": {"300 K": 214, "600 K": 132, "900 K": 101}, "undoped_seebeck_coefficient_by_axis_microvolt_per_K": {"a": {"300 K": null, "600 K": null, "900 K": null}, "b": {"300 K": null, "600 K": null, "900 K": null}, "c": {"300 K": null, "600 K": null, "900 K": -93}}, "undoped_conductivity_over_relaxation_time_1e18_per_ohm_m_s": {"300 K": 0.2, "600 K": 1.3, "900 K": 3.2}, "undoped_conductivity_over_relaxation_time_by_axis_1e18_per_ohm_m_s": {"a": {"300 K": null, "600 K": 0.52, "900 K": 1.3}, "b": {"300 K": 0.34, "600 K": 2.2, "900 K": 5.0}, "c": {"300 K": null, "600 K": 1.3, "900 K": 3.3}}, "undoped_carriers_of_each_sign_per_cm3": {"300 K": 9e+17, "600 K": 7.1e+18, "900 K": 2e+19}, "fermi_level_below_the_valence_band_top_eV": {"300 K": [0.0, 0.08, 0.3, null], "600 K": [0.02, 0.06, 0.28, null], "900 K": [0.05, 0.07, 0.25, null]}, "conductivity_mass_in_electron_masses": {"300 K": [0.17, 0.19, 0.3, null], "600 K": [0.21, 0.22, 0.31, null], "900 K": [0.26, 0.26, 0.33, null]}, "seebeck_mass_in_electron_masses": {"300 K": [0.19, 0.2, 0.25, null], "600 K": [0.21, 0.21, 0.27, null], "900 K": [0.24, 0.25, 0.3, null]}, "highest_power_factor_over_relaxation_time_1e10_W_per_m_K2_s": {"300 K": 2.0, "600 K": 6.5, "900 K": 14}, "doping_at_that_power_factor_per_cm3": {"300 K": 9e+18, "600 K": 4e+20, "900 K": 4e+20}, "seebeck_coefficient_at_that_power_factor_microvolt_per_K": {"300 K": 122, "600 K": 54, "900 K": 76}, "with_a_coefficient_of_at_least_100_microvolt_per_K": {"highest_power_factor_over_relaxation_time_1e10_W_per_m_K2_s": {"600 K": 5.0, "900 K": 11}, "doping_at_that_power_factor_per_cm3": {"600 K": 4e+19, "900 K": 1e+20}, "seebeck_coefficient_at_that_power_factor_microvolt_per_K": {"600 K": 100, "900 K": 100}}, "gap_of_these_bands_eV": 0.11}, "structure": {"cell": {"a": 7.713, "b": 4.586, "c": 8.47}, "sites": [["Ca", "4c", 0.0223, 0.25, 0.1932], ["Ag", "4c", 0.1382, 0.25, 0.5634], ["Sb", "4c", 0.2566, 0.25, 0.8847]], "relaxed_in": "r²SCAN", "starting_structure": "a measured one from the Crystallography Open Database"}, "ground_state": {"method": "r²SCAN", "program": "dft", "energy_above_hull_meV_per_atom": 7, "magnetic_order": "none"}, "notes_on_the_results": {"notes": ["The undoped crystal's own electrons and holes change the coefficient by 10 μV/K or more up to 10¹⁸ per cm³ at 300 K, up to 10¹⁹ at 600 K and up to 10¹⁹ at 900 K, and the second set's often at heavier doping and lower temperature too. Those values hang on the gap, and on giving electrons and holes the same relaxation time. r²SCAN usually makes a gap too narrow. HSE06 gives these bands a gap of 0.33 eV.", "The bands have a gap of 0.11 eV, against a gap of 0.18 eV without spin–orbit coupling. A narrow gap or an overlap can change much with the method, and these results with it.", "Within 0.3 eV of their top, the valence bands have maxima at Γ (one valley).", "The sums count the calculated bands' states within 1.2 eV of the band edges, with BoltzTraP2's limit on the Fermi function's argument (fd._FD_XMAX) set to 60. For the second set, our script finds the mean squared velocity at each energy in bins of 0.005 meV, on up to eight randomly shifted k-meshes.", "BoltzTraP2 interpolated the bands from 1,068 k-points that symmetry leaves distinct, and misses further points near the edges by about 2 meV. The crystal's lattice planes lie up to 8.5 Å apart, so each k-point near a band edge was put on a line of 12 across the zone, at right angles to those planes. As a check, the sums were repeated with lines of half as many, and with a Fourier series that is smoother from one line to the next, and on a coarser mesh of the interpolated bands, each time with other random shifts. That changes the given tables of Seebeck coefficients and conductivities by 5% or less, with a coefficient's size taken as at least 86 μV/K and at most 500. Any that it changes by over 5%, or doesn't give, is null, as is an axis's coefficient wherever its conductivity is. So is any mass or power factor that rests on one, or itself changes by over 10%, or whose best doping isn't settled.", "A Seebeck coefficient is also null where the Fermi level would lie over 0.5 eV beyond the gap, which wasn't calculated.", "The highest power factor is sought among the dopings of 10¹⁷ to 10²¹ per cm³ that give the coefficient the carriers' own sign, and leave the Fermi level within 0.5 eV of the gap. At 600 and 900 K it is still rising at one of those limits. At 600 and 900 K its coefficient is under 100 μV/K in size, so the carriers' own conduction of heat would leave a poor thermoelectric.", "The remaining notes are on the crystal's structure and ground state.", "The crystal lies 7 meV per atom above another structure of this formula, one built by analogy with a form of CaAgAs, in space group P-62m.", "In r²SCAN, a gap as narrow as this crystal's is often half the real one, or less."]}, "run_times": {"this_property": ["r²SCAN+SOC single point with band energies, 8 runs (12 atoms, 60 k-points): from 32 s (bands at 36 k-points) to 5.1 min (bands at 199 k-points) on 16 vCPUs, summing to 17 min.", "BoltzTraP2, band interpolation and Boltzmann transport, 4 runs (12 atoms, 8 bands): from 22 s to 51 s (both of those: 1,068 irreducible k-points) on 4 vCPUs (AMD EPYC), summing to 2.4 min.", "BoltzTraP2, band interpolation and search for valleys (12 atoms, 8 bands, 278 irreducible k-points): 6 s on 4 vCPUs (Intel Xeon).", "Together these used 4.7 vCPU-hours."]}}